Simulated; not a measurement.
{"formula": "Li7Nb8O24", "space_group": "P1", "property": "surface energy and band edges", "of": {"face": "(0 0 1)", "terminations": ["O, with O at 0.23 Å, O at 0.42 Å and 2 Nb at 0.54 Å beneath it as cut", "LiO, with O at 0.21 Å beneath it as cut"]}, "method": {"name": "r²SCAN on a slab, with HSE06 for the band edges that are marked so", "program": "dft", "known_error": "Magnets with a gap are untested, and on ten faces of other crystals ionisation energies were on average 0.8 eV too low in r²SCAN and 0.4 eV off in HSE06, and up to 1.7 and 1.1 too low."}, "notes": ["The slab was started in the crystal's magnetic order, and no other was tried at the face.", "The band edges are the crystal's own, and leave out the face's states in the gap, which either side may hold.", "The moments are sizes, for each element's outermost atoms, however deep those lie. Each is within a sphere whose radius is about 0.4 of its atom's shortest bond, so a change in that bond at the face changes the value by that alone.", "The cut breaks 9.2 Nb–O (1.87 to 2.13 Å) and 7.7 Li–O (2.03 to 2.26 Å) bonds per nm², for the two new faces together.", "The slab's two sides differ, so its energy and stress are their means, and any pair of numbers is in the order of the terminations.", "The slab's atoms weren't shaken in DFT, so any distortion that orders the orbitals at the face may have been missed. In our tests with a U on six faces whose ions have a choice of orbitals, shaking lowered two surface energies, by 12 and 23%.", "The slab is bare and stoichiometric. A learned potential (PET-OMat) chose its cut and starting positions, from which r²SCAN relaxed it, with its middle held. A reconstruction may have been missed.", "The remaining notes are on the crystal's structure and ground state.", "Where the moments lie on non-metals, the gap in r²SCAN can be far narrower than a hybrid functional's.", "r²SCAN can choose the wrong magnetic order, or give one to a crystal that really has none."], "caution": "Some of these results are doubtful; see the notes after them.", "values": {"mean_surface_energy_J_per_m2": 1.03, "ionisation_energy_eV": [7.4, 6.66], "electron_affinity_eV": [6.32, 5.58], "ionisation_energy_hse06_eV": [8.19, 7.35], "electron_affinity_hse06_eV": [5.86, 5.02], "filled_surface_states_above_valence_top_eV": 0.38, "mean_tensile_surface_stress_averaged_over_directions_N_per_m": 0.6, "outer_atoms_move_out_from_slab_middle_A": [{"O": 0.14}, {"O": 0.13, "Li": 0.03}], "moment_within_spheres_of_topmost_atoms_μB": [{"O": 0.0}, {"O": 0.0}], "their_moment_within_spheres_in_the_crystal_μB": [{"O": 0.0}, {"O": 0.01}]}, "structure": {"cell": {"a": 7.524, "b": 9.14, "c": 13.611, "alpha": 90.1, "beta": 75.2, "gamma": 70.89}, "sites": [["Li", "1a", 0, 0, 0], ["Li", "1a", -0.0001, 0.5015, 0.4993], ["Li", "1a", 0.1276, 0.1263, 0.6286], ["Li", "1a", 0.1251, 0.6292, 0.1229], ["Li", "1a", 0.2466, 0.2593, 0.2531], ["Li", "1a", 0.2623, 0.7518, 0.7479], ["Li", "1a", 0.3673, 0.8811, 0.377], ["Li", "1a", 0.3796, 0.3793, 0.8738], ["Li", "1a", 0.4938, 0.0098, -0.0038], ["Li", "1a", 0.4925, 0.5184, 0.502], ["Li", "1a", 0.6269, 0.6227, 0.124], ["Li", "1a", 0.6116, 0.1341, 0.6318], ["Li", "1a", 0.8818, 0.3743, 0.876], ["Li", "1a", 0.8867, 0.878, 0.3785], ["Nb", "1a", 0.0046, 0.8464, 0.5741], ["Nb", "1a", 0.0076, 0.3505, 0.0737], ["Nb", "1a", 0.1353, 0.9804, 0.1966], ["Nb", "1a", 0.1344, 0.4837, 0.6989], ["Nb", "1a", 0.259, 0.1044, 0.821], ["Nb", "1a", 0.2602, 0.6051, 0.3203], ["Nb", "1a", 0.3752, 0.7324, 0.9485], ["Nb", "1a", 0.3729, 0.2353, 0.4558], ["Nb", "1a", 0.5065, 0.3577, 0.0699], ["Nb", "1a", 0.5077, 0.8552, 0.5717], ["Nb", "1a", 0.6429, 0.483, 0.696], ["Nb", "1a", 0.6274, 1.0112, 0.2071], ["Nb", "1a", 0.7582, 0.11, 0.8199], ["Nb", "1a", 0.7558, 0.6201, 0.3174], ["Nb", "1a", 0.8678, 0.2491, 0.4304], ["Nb", "1a", 0.8848, 0.7272, 0.9382], ["O", "1a", 0.0105, 0.6486, 0.6039], ["O", "1a", 0.0363, 0.6748, 0.803], ["O", "1a", 0.0537, 0.205, 0.964], ["O", "1a", 0.0765, 0.2206, 0.1721], ["O", "1a", 0.0816, 0.7471, 0.9988], ["O", "1a", 0.1122, 0.2757, 0.4042], ["O", "1a", 0.1294, 0.7828, 0.2337], ["O", "1a", 0.1414, 0.8034, 0.4328], ["O", "1a", 0.1777, 0.3294, 0.5881], ["O", "1a", 0.1963, 0.3448, 0.7964], ["O", "1a", 0.21, 0.8648, 0.6231], ["O", "1a", 0.2409, 0.3986, 0.0294], ["O", "1a", 0.2554, 0.908, 0.8588], ["O", "1a", 0.2667, 0.9303, 0.0576], ["O", "1a", 0.3027, 0.4547, 0.2145], ["O", "1a", 0.3154, 0.4721, 0.4226], ["O", "1a", 0.341, 0.9889, 0.2471], ["O", "1a", 0.3703, 0.5186, 0.6524], ["O", "1a", 0.3719, 0.0359, 0.4841], ["O", "1a", 0.3926, 0.0515, 0.6811], ["O", "1a", 0.4313, 0.5867, 0.839], ["O", "1a", 0.4313, 0.5964, 0.0491], ["O", "1a", 0.4641, 0.1166, 0.8719], ["O", "1a", 0.4914, 0.6517, 0.278], ["O", "1a", 0.5069, 0.1804, 0.3102], ["O", "1a", 0.5089, 0.1541, 0.1071], ["O", "1a", 0.5478, 0.7137, 0.4604], ["O", "1a", 0.5578, 0.7164, 0.6678], ["O", "1a", 0.5904, 0.2369, 0.4998], ["O", "1a", 0.6092, 0.7824, 0.9245], ["O", "1a", 0.622, 0.29, 0.7359], ["O", "1a", 0.6432, 0.3025, 0.931], ["O", "1a", 0.6873, 0.8239, 0.0937], ["O", "1a", 0.694, 0.8507, 0.2954], ["O", "1a", 0.7117, 0.3768, 0.1145], ["O", "1a", 0.7428, 0.8983, 0.5288], ["O", "1a", 0.7448, 0.4207, 0.3631], ["O", "1a", 0.7743, 0.4232, 0.5575], ["O", "1a", 0.8056, 0.9805, 0.7012], ["O", "1a", 0.8178, 0.9716, 0.9174], ["O", "1a", 0.8447, 0.4831, 0.7504], ["O", "1a", 0.8727, 0.0206, 0.1511], ["O", "1a", 0.8875, 0.5331, 0.9783], ["O", "1a", 0.8936, 0.5542, 0.1806], ["O", "1a", 0.9303, 0.0772, 0.3394], ["O", "1a", 0.9586, 0.098, 0.5412], ["O", "1a", 0.961, 0.6185, 0.3721], ["O", "1a", 0.9943, 0.1523, 0.7807]], "relaxed_in": "r²SCAN", "starting_structure": "a calculated one from the Materials Project", "slab": {"atoms": 156, "thickness_A": 26.2, "surface_cell": {"a": 7.52, "b": 9.14, "gamma": 70.9}}}, "ground_state": {"method": "r²SCAN", "program": "dft", "energy_above_hull_meV_per_atom": 41, "magnetic_order": "ferromagnetic", "kind_of_order_is_decided_in_this_method": false}, "notes_on_the_results": {"notes": ["Relaxing forms new Li–O bonds of 1.92 Å in place of severed ones.", "It moves Li atoms by up to 2.1 Å, so the values are of a face that has rearranged, and may no longer end as it was cut.", "Another cut of this face, which the learned potential puts about as low or lower, wasn't calculated to the end or failed a check.", "The remaining notes are on the crystal's structure and ground state.", "The magnetic order is undecided, since the lowest states are too close to rank with confidence."]}, "run_times": {"this_property": ["The learned potential PET-OMat, first guess at the structure, which DFT may not use (78 atoms): 40 s on 4 vCPUs (AMD EPYC).", "The learned potential PET-OMat, screening and relaxations of candidate slabs, 9 runs: from 9 s (at most 96 atoms) to 25 min (at most 200 atoms, 12 faces) on 16 vCPUs, summing to 59 min.", "r²SCAN single point, 23 runs (spin-polarised): from 41 s (78 atoms, 6 k-points, cell with vacuum) to 15 min (234 atoms, 6 k-points, cell with vacuum) on 16 vCPUs, summing to 2.3 h.", "r²SCAN single point, 16 runs (spin-polarised): from 6.0 min (78 atoms, 256 k-points) to 71 min (234 atoms, 32 k-points, cell with vacuum) on 32 vCPUs, summing to 8.0 h.", "r²SCAN relaxation in a fixed cell, 7 runs (spin-polarised, cell with vacuum): from 2.3 min (78 atoms, 6 k-points, 11 steps) to 45 min (234 atoms, 6 k-points, 34 steps) on 16 vCPUs, summing to 97 min.", "r²SCAN relaxation in a fixed cell (234 atoms, 15 k-points, spin-polarised, cell with vacuum, 26 steps): 81 min on 32 vCPUs (Intel Xeon).", "r²SCAN single point with band energies, 2 runs (spin-polarised): 41 s (78 atoms, 12 k-points, bands at 1 k-point) and 9.4 min (156 atoms, 16 k-points, bands at 17 k-points, cell with vacuum) on 16 vCPUs (AMD EPYC).", "r²SCAN single point with band energies (156 atoms, 48 k-points, bands at 17 k-points, spin-polarised, cell with vacuum): 22 min on 32 vCPUs (Intel Xeon).", "HSE06 single point with band energies (78 atoms, 6 k-points, bands at 1 k-point, spin-polarised): 1.8 min on 32 vCPUs (AMD EPYC).", "HSE06 single point, 2 runs (78 atoms, spin-polarised, cell with vacuum): 6.8 min (9 k-points) and 13 min (6 k-points) on 16 vCPUs.", "HSE06 single point (156 atoms, 6 k-points, spin-polarised, cell with vacuum): 38 min on 32 vCPUs (Intel Xeon).", "Together these used 420 vCPU-hours.", "These runs were for 9 cuts of its faces together."]}}